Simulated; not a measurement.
{"formula": "BaSr2O3", "space_group": "Immm", "property": "point defect", "of": {"defect": "O vacancy", "site": ["O", "2d", 0.5, 0, 0.5]}, "method": {"name": "DD-RSH-CAM supercell at one k-point, with the atoms held where r²SCAN left them after a search in PBEsol, and corrected for its size", "program": "VASP 6.6.1, with our DFT code for the band gap and the permittivities, and pydefect 0.10.1 for the correction", "known_error": "Seven anion vacancies' levels were 0.2 eV from measured ones on average."}, "notes": ["In our tests on nine oxides of Zn, Cd or main-group metals, DD-RSH-CAM's gap was always wider than the measured one, by 0.7 eV on average. So this gap may be too wide, and levels may lie nearer one edge or both than is given.", "The remaining notes are on the crystal's structure and ground state.", "The gap in r²SCAN is typically 20 to 30% too narrow, by our tests."], "caution": "Some of these results are doubtful; see the notes after them.", "structure": {"cell": {"a": 3.726, "b": 5.301, "c": 11.267}, "sites": [["Ba", "2a", 0, 0, 0], ["Sr", "4i", 0, 0, 0.3316], ["O", "2d", 0.5, 0, 0.5], ["O", "4j", 0.5, 0, 0.1783]], "relaxed_in": "r²SCAN", "starting_structure": "a calculated one from the Alexandria database"}, "values": {"host_band_gap_eV": 5.39, "stable_charges": [2, 1, 0], "further_charges_may_be_stable": true, "transition_levels": [{"charges": "+2/+1", "above_valence_band_eV": 2.97, "below_conduction_band_eV": 2.42}, {"charges": "+1/0", "above_valence_band_eV": 4.51, "below_conduction_band_eV": 0.88}]}, "ground_state": {"method": "r²SCAN", "program": "our DFT code", "energy_above_hull_meV_per_atom": 25, "magnetic_order": "none"}, "notes_on_the_results": {"notes": ["Charges from +2 to 0 were calculated, in a supercell of 54 atoms whose images lie 11.2 Å apart. There, at one mean-value k-point, away from Γ, VASP relaxed six defect structures with PBEsol, and then, with r²SCAN, the best at each charge that the defect held. A relaxation stops, often at its first step in the second functional, once it is predicted to gain under 4 meV more in the first or 8 meV in the second, and that gain is counted. One that runs out of steps may have up to 50 meV left. The size correction (after Kumagai and Oba) uses a static permittivity of 24 to 33 by axis. Of two sites it is on the one that is lowest at a charge of +2, by 0.13 eV in PBEsol. Its other charges were started only there, and on another site its levels may differ.", "VASP then ran DD-RSH-CAM on three of the defect's structures and on the perfect cell, with the atoms held. Those are the states that were stable in r²SCAN or might become so, and the hybrid hasn't tested any other charge. The valence-band top is the perfect cell's highest level, moved by r²SCAN's step from its k-point to the true top, and the gap of 5.4 eV is DD-RSH-CAM's by our DFT code. DD-RSH-CAM's share of exact exchange falls from 100% at short range to 27% at long range, which is the inverse of the crystal's electronic permittivity, and is half way between at 0.3 Å.", "As the Fermi level rises through the gap, the defect's charge goes from +2 to +1, then 0. (+2/+1) lies 2.97 eV above the valence-band top and 2.42 eV below the conduction-band bottom. (+1/0) lies 4.51 eV above the valence-band top and 0.88 eV below the conduction-band bottom. No negative state was found to be stable in the gap.", "Counting from the valence-band top, the study from r²SCAN's energies, in HSE06's gap of 3.9 eV, has (+2/+1) at 2.11 eV; (+1/0) not settled. That puts (+2/+1) 1.81 eV below HSE06's conduction-band bottom.", "At a charge of +2, its 2 nearest Ba (at first 2.65 Å away) move about 0.05 Å outwards, and its 4 nearest Sr (at first 2.66 Å away) move about 0.2 Å outwards. At a charge of +1, with one unpaired electron and 82% of the atoms' spin on two Ba, four Sr and two O, its 2 nearest Ba (at first 2.65 Å away) move about 0.05 Å outwards, and its 4 nearest Sr (at first 2.66 Å away) move about 0.15 Å outwards. At a charge of 0, its 2 nearest Ba (at first 2.65 Å away) move about 0.05 Å outwards, and its 4 nearest Sr (at first 2.66 Å away) move about 0.1 Å outwards.", "No run was made at a negative charge, since the search stops where PBEsol shows no level of the defect's own for more electrons, so such a state isn't ruled out.", "Another form of this crystal is 4 meV per atom lower, so this one may be unstable to a distortion that this supercell can't hold."]}, "run_times": {"this_property": ["Our DFT code, r²SCAN DFPT permittivity and Born charges with their ground state (6 atoms, 135 k-points, further k-points of its own for the field's response): 23 s on 4 vCPUs (AMD EPYC).", "Our DFT code, RPA@r²SCAN dielectric matrix at one q-point with its ground state (6 atoms, 9 k-points, 999 empty bands, 150 eV screening cutoff): 11 s on 16 vCPUs (Intel Xeon).", "Our DFT code, DD-RSH-CAM single point (6 atoms, 72 k-points): 28 s on 16 vCPUs (Intel Xeon).", "Our DFT code, DD-RSH-CAM's screened stand-in single point with band energies (6 atoms, 72 k-points, bands at 1 k-point): 43 s on 16 vCPUs (Intel Xeon).", "Our DFT code, r²SCAN single point (6 atoms, 72 k-points): 7 s on 4 vCPUs (AMD EPYC).", "Our DFT code, HSE06 single point with band energies (6 atoms, 72 k-points, bands at 1 k-point): 9 s on 16 vCPUs (AMD EPYC).", "Our DFT code, r²SCAN single point with band energies (6 atoms, 243 k-points, bands at 4 k-points): 8 s on 4 vCPUs (AMD EPYC).", "Our DFT code, r²SCAN DFPT Γ-point phonons, permittivity and Born charges with their ground state (6 atoms, 135 k-points, further k-points of its own for the field's response): 19 s on 16 vCPUs (AMD EPYC).", "pydefect, finite-size charge corrections, 8 runs: 2 to 4 s each on 4 vCPUs, summing to 20 s.", "Its runs, timed or not, include those on the perfect crystal, and the semilocal search for the defect's structures."]}}